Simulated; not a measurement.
{"material": "amorphous Hf₅₀Ti₃₂La₁₈ oxide", "family": "amorphous high-κ oxides", "design": {"base": "Hf", "second": "Ti", "second_percent": 32, "third": "La", "third_percent": 18, "fourth": null, "fourth_percent": 0, "nitrogen": 0}, "nominal_atomic_percent": {"Hf": 17.18, "La": 6.19, "O": 65.64, "Ti": 11.0}, "method": "One cell of this glass, which learned potentials quenched from the melt and DFT then relaxed. One cell's values scatter about the glass's. Springs kept the hot anions from pairing. So fast a quench leaves more disorder than a real glass has, and the composition may really crystallise or unmix. VASP then calculated the cells in r²SCAN+rVV10 at one k-point, without spin. A cell counts as relaxed if no force is over 0.15 eV/Å. A learned potential proposes how the ions follow a strain or a field, and directions in which it slides are pinned. That can leave one cell's modulus a fifth too high. The moduli are Voigt's averages, an upper bound. Neighbours are counted within 1.32 times the cation's usual distance to its three nearest anions, and their means are over the cations. The mean bond length averages each kind of bond's median. The formation energy is from the elements' crystals and molecules, whose runs had their own cutoff and k-meshes, with no correction. The electrons' responses are plain r²SCAN's. The spectrum is of independent electrons on a finer mesh, with the empty bands raised by HSE06's shift. Tauc's line is fitted where α is 30,000 to 200,000 per cm, and no gap is given where it ends well below the cells' lowest transitions. The index is at 633 nm, from ε∞ in a finite field, with that spectrum's dispersion.", "check_against_measurements": {"summary": "Against measurements on dense films and bulk glasses of oxides and oxynitrides, this method's mean error, and its root-mean-square error in a change, were: density 1% low and 5% (45 cases); Young's modulus 18% low and 21% (29 cases); index 1% high and 3% (34 cases); dielectric constant κ 3% low and 37% (76 cases); Tauc gap 13% low and 23% (31 cases, and 1 with no value). Over amorphous materials of all sorts, they were 1% high and 2% for 50 bond lengths, and 1% high and 13% for 53 coordination numbers. No formation energy or thermal conductivity was compared.", "properties": {"density": {"bar": "met", "least_change_taken_as_resolved": "12%"}, "Young's modulus": {"bar": "missed, with an error in a change of 21% (23% among films), against a bar of 11% and 64% for predicting no change", "least_change_taken_as_resolved": "26%"}, "refractive index": {"bar": "missed, with an error in a change of 4.1% among films, against a bar of 3.5% and 19% for predicting no change", "least_change_taken_as_resolved": "7%"}, "dielectric constant κ": {"bar": "missed, with an error in a change of 37% (45% among films), against a bar of 15% and 90% for predicting no change", "least_change_taken_as_resolved": "57%"}, "Tauc gap": {"bar": "missed, with an error in a change of 23%, against a bar of 9% and 39% for predicting no change", "least_change_taken_as_resolved": "26%"}, "mean bond length": {"bar": "missed, with an error in a change of 2.7% among films, against a bar of 2% and 22% for predicting no change", "least_change_taken_as_resolved": "4%"}, "mean coordination number": {"bar": "missed, with an error in a change of 13% (15% among films), against a bar of 10% and 69% for predicting no change", "least_change_taken_as_resolved": "17%"}}}, "atoms_in_the_cell": {"Hf": 17, "La": 6, "O": 65, "Ti": 11}, "density_g_per_cm3": 7.209, "mean_coordination": 6.324, "mean_bond_length_angstrom": 2.15, "formation_energy_ev_per_atom": -3.63, "static_dielectric_constant": 22.397, "refractive_index": 2.167, "tauc_gap_ev": 4.369, "electronic_dielectric_constant": 4.519, "hse06_gap_between_levels_at_gamma_ev": 4.251, "failures": ["It gave no elastic constants. They came out unstable, which this method's noise can cause."], "structure_from_the_learned_potential": {"cubic_cell_side_angstrom": 10.79, "positions_angstrom": {"Hf": [[7.587, 3.904, 7.761], [4.99, 6.984, 8.825], [4.299, 3.835, 10.166], [5.346, 6.13, 1.676], [8.178, 6.846, 6.951], [10.539, 4.742, 9.004], [1.83, 2.026, 8.557], [4.408, 0.56, 3.803], [9.375, 0.554, 7.793], [8.166, 2.155, 4.572], [5.414, 3.465, 4.749], [8.986, 0.847, 1.138], [7.337, 3.539, 0.201], [2.067, 0.929, 1.209], [3.361, 9.852, 9.567], [5.15, 1.01, 0.73], [8.21, 5.756, 3.355]], "La": [[0.217, 4.939, 5.262], [5.776, 1.114, 7.849], [2.074, 6.775, 0.299], [4.885, 6.893, 5.161], [8.191, 7.015, 10.621], [0.406, 0.986, 4.643]], "O": [[1.536, 0.426, 9.981], [9.508, 0.414, 9.942], [2.017, 4.742, 3.629], [1.339, 2.78, 1.968], [8.437, 4.659, 9.635], [2.348, 10.688, 3.179], [4.211, 4.519, 5.971], [9.232, 2.93, 0.869], [7.486, 10.386, 7.427], [5.486, 3.137, 0.906], [9.0, 0.534, 5.681], [1.598, 8.691, 9.474], [5.539, 10.403, 2.23], [7.36, 5.168, 1.491], [3.797, 1.676, 2.13], [4.327, 9.043, 7.688], [9.19, 7.35, 2.358], [1.385, 4.205, 7.299], [3.297, 2.078, 10.526], [3.821, 7.441, 2.401], [0.613, 3.121, 9.71], [9.168, 1.346, 3.07], [3.795, 6.635, 7.168], [9.345, 8.576, 6.129], [3.448, 4.852, 1.109], [9.98, 4.713, 2.933], [3.598, 3.111, 8.212], [6.777, 8.048, 6.084], [0.126, 10.763, 1.303], [9.521, 6.959, 8.572], [6.145, 1.681, 3.935], [4.014, 7.995, 10.163], [8.31, 2.104, 8.275], [10.165, 8.459, 0.134], [1.726, 7.644, 4.338], [7.144, 9.738, 4.131], [3.633, 2.548, 4.292], [0.686, 7.161, 6.597], [6.522, 7.006, 3.355], [9.974, 2.906, 5.071], [6.134, 3.32, 9.195], [1.093, 6.221, 9.042], [3.402, 10.297, 0.738], [3.932, 9.235, 4.613], [10.755, 5.309, 0.352], [4.522, 0.546, 5.869], [6.735, 2.737, 6.255], [5.185, 0.058, 9.765], [1.5, 9.857, 5.953], [1.268, 8.349, 1.889], [7.177, 1.412, 0.481], [0.396, 1.38, 7.285], [6.341, 7.875, 1.06], [6.684, 5.478, 6.86], [10.504, 9.479, 3.843], [8.992, 6.227, 5.111], [10.383, 9.554, 8.329], [4.83, 4.808, 3.302], [3.525, 5.423, 9.21], [6.945, 7.399, 8.701], [8.347, 9.745, 1.654], [9.374, 4.744, 7.27], [7.385, 4.024, 4.081], [5.642, 5.662, 10.464], [3.001, 0.358, 7.917]], "Ti": [[3.426, 9.983, 6.453], [0.092, 9.956, 10.1], [3.132, 4.816, 7.426], [10.658, 3.913, 1.491], [0.426, 8.554, 5.314], [10.207, 8.792, 2.078], [3.109, 3.768, 2.77], [0.363, 7.741, 8.27], [6.817, 9.046, 2.446], [2.652, 8.666, 3.132], [7.839, 9.561, 5.79]]}}, "structure_relaxed_by_dft": {"cubic_cell_side_angstrom": 10.777, "positions_angstrom": {"Hf": [[7.568, 3.896, 7.761], [4.989, 6.976, 8.802], [4.296, 3.833, 10.143], [5.341, 6.116, 1.664], [8.158, 6.836, 6.952], [10.526, 4.743, 8.985], [1.832, 2.028, 8.544], [4.403, 0.57, 3.807], [9.373, 0.55, 7.787], [8.153, 2.134, 4.566], [5.418, 3.468, 4.757], [8.98, 0.846, 1.126], [7.327, 3.533, 0.206], [2.058, 0.938, 1.205], [3.369, 9.837, 9.569], [5.146, 1.019, 0.746], [8.193, 5.749, 3.352]], "La": [[0.2, 4.936, 5.257], [5.787, 1.09, 7.85], [2.076, 6.756, 0.291], [4.837, 6.903, 5.122], [8.194, 6.999, 10.616], [0.403, 0.979, 4.612]], "O": [[1.537, 0.436, 9.968], [9.485, 0.397, 9.926], [2.017, 4.722, 3.631], [1.329, 2.771, 1.968], [8.419, 4.649, 9.625], [2.337, 10.699, 3.172], [4.185, 4.532, 5.949], [9.226, 2.927, 0.87], [7.499, 10.35, 7.44], [5.473, 3.145, 0.908], [8.978, 0.538, 5.682], [1.603, 8.69, 9.476], [5.526, 10.391, 2.235], [7.344, 5.161, 1.494], [3.788, 1.693, 2.13], [4.338, 9.031, 7.692], [9.17, 7.338, 2.356], [1.363, 4.2, 7.301], [3.29, 2.077, 10.508], [3.827, 7.44, 2.41], [0.608, 3.114, 9.7], [9.164, 1.321, 3.067], [3.774, 6.638, 7.153], [9.33, 8.562, 6.137], [3.447, 4.863, 1.1], [9.972, 4.726, 2.918], [3.586, 3.115, 8.194], [6.76, 8.034, 6.063], [0.129, 10.733, 1.292], [9.526, 6.93, 8.563], [6.136, 1.686, 3.916], [4.016, 7.979, 10.155], [8.292, 2.095, 8.275], [10.164, 8.436, 0.128], [1.752, 7.65, 4.339], [7.14, 9.728, 4.12], [3.632, 2.54, 4.304], [0.679, 7.14, 6.585], [6.505, 6.985, 3.354], [9.964, 2.903, 5.039], [6.116, 3.301, 9.187], [1.113, 6.214, 9.014], [3.386, 10.276, 0.755], [3.928, 9.256, 4.609], [10.725, 5.31, 0.329], [4.523, 0.563, 5.874], [6.728, 2.723, 6.25], [5.176, 0.067, 9.773], [1.506, 9.848, 5.947], [1.266, 8.328, 1.891], [7.167, 1.416, 0.502], [0.404, 1.38, 7.268], [6.343, 7.859, 1.061], [6.648, 5.464, 6.857], [10.484, 9.449, 3.841], [8.979, 6.223, 5.108], [10.383, 9.544, 8.313], [4.828, 4.795, 3.292], [3.53, 5.426, 9.19], [6.953, 7.391, 8.683], [8.345, 9.732, 1.651], [9.345, 4.739, 7.258], [7.379, 4.02, 4.091], [5.643, 5.652, 10.437], [3.002, 0.355, 7.917]], "Ti": [[3.429, 9.978, 6.456], [0.109, 9.944, 10.092], [3.116, 4.822, 7.408], [10.646, 3.917, 1.484], [0.441, 8.534, 5.309], [10.186, 8.784, 2.069], [3.123, 3.757, 2.769], [0.367, 7.736, 8.262], [6.807, 9.037, 2.445], [2.653, 8.678, 3.104], [7.829, 9.538, 5.788]]}}, "run_times": ["melt and quench on the learned potential PET-MAD-S 1.6 (with VASP's single points, to correct its pressure), 6 runs (99 atoms): 7,313 to 14,663 s each on 4 vCPUs (AMD EPYC).", "r²SCAN+rVV10 relaxation in VASP, 6 runs (99 atoms): 715 to 3,527 s each on 16 vCPUs (AMD EPYC, Intel Xeon).", "r²SCAN response to a field in VASP, 4 runs (99 atoms): 2,209 to 3,657 s each on 16 vCPUs (AMD EPYC, Intel Xeon).", "r²SCAN+rVV10 force constants in VASP, 4 runs (99 atoms): 822 to 1,049 s each on 16 vCPUs (AMD EPYC, Intel Xeon).", "r²SCAN+rVV10 elastic constants in VASP, 5 runs (99 atoms): 1,598 to 2,086 s each on 16 vCPUs (AMD EPYC, Intel Xeon).", "HSE06 levels in VASP, 4 runs (99 atoms): 238 to 597 s each on 16 vCPUs (AMD EPYC).", "r²SCAN optical spectrum in VASP, 4 runs (99 atoms): 1,094 to 1,331 s each on 16 vCPUs (AMD EPYC).", "r²SCAN+rVV10 elastic constants in VASP, with no result: 2,387 s on 16 vCPUs (AMD EPYC)."]}